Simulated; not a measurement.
{"formula": "Zn3CoFe8O16", "space_group": "P-4m2", "property": "infrared spectrum", "method": {"name": "r²SCAN+U (U = 2.3 eV on Co and 2.5 eV on Fe), from the harmonic vibrations at Γ and the Born charges, with those charges from Berry phases, and with the electronic permittivity in HSE06", "program": "dft", "known_error": "In our tests of r²SCAN on 200 measured infrared and Raman lines of 41 crystals, half of the frequencies were within 1.6% and nine in ten within 7%, soft ones worst, but no intensity was compared with a measurement; none of those tests was on a magnet."}, "notes": ["In our tests HSE06's electronic permittivity was 5% below the measured one in MnO, and 7 to 25% below PBEsol+U's in four oxides.", "By symmetry, the optical modes are 13A1 + 6B1, seen in Raman spectra alone; 14B2 + 21E, seen in both Raman and infrared spectra; and 6A2, seen in neither.", "Only a few kinds of bond are examined in naming a mode's motion, so it may also stretch others.", "The lines are at their harmonic, transverse frequencies. Stability away from Γ wasn't calculated. Intensities are areas, averaged over directions and for a mole of the formula as it's written. A relative one has the largest as 100, and is null where symmetry forbids the line. Brackets give the direction of the field that is absorbed. Only the main shares of the kinetic energy are given.", "The remaining notes are on the crystal's structure and ground state.", "In our tests on oxides, the gap in r²SCAN with a U missed measured ones by 0.5 eV on average, and was about as often too wide as too narrow.", "r²SCAN+U can choose the wrong magnetic order, or give one to a crystal that really has none."], "values": {"infrared_active_lines": 35, "strongest_line_cm-1": 319, "its_intensity_km_per_mol": 8194, "total_intensity_km_per_mol": 22233, "highest_polar_longitudinal_frequency_cm-1": 643, "lines": [{"frequency_cm-1": 118, "symmetry": "E (⊥ c)", "relative_intensity": 0, "raman_active": true, "kinetic_energy": "Fe 69%, Zn 16%"}, {"frequency_cm-1": 120, "symmetry": "E (⊥ c)", "relative_intensity": 0, "raman_active": true, "kinetic_energy": "Zn 39%, Fe 37%"}, {"frequency_cm-1": 125, "symmetry": "A2", "relative_intensity": null, "raman_active": false, "kinetic_energy": "Fe 92%"}, {"frequency_cm-1": 126, "symmetry": "E (⊥ c)", "relative_intensity": 0, "raman_active": true, "kinetic_energy": "Fe 91%"}, {"frequency_cm-1": 163, "symmetry": "A1", "relative_intensity": null, "raman_active": true, "kinetic_energy": "Zn 84%"}, {"frequency_cm-1": 164, "symmetry": "E (⊥ c)", "relative_intensity": 0, "raman_active": true, "kinetic_energy": "Zn 71%, Fe 16%"}, {"frequency_cm-1": 168, "symmetry": "B2 (∥ c)", "relative_intensity": 0, "raman_active": true, "kinetic_energy": "Zn 71%, Fe 20%"}, {"frequency_cm-1": 171, "symmetry": "E (⊥ c)", "relative_intensity": 0, "raman_active": true, "kinetic_energy": "Zn 59%, Fe 29%"}, {"frequency_cm-1": 174, "symmetry": "B2 (∥ c)", "relative_intensity": 0, "raman_active": true, "kinetic_energy": "Zn 75%, Fe 17%"}, {"frequency_cm-1": 180, "symmetry": "B1", "relative_intensity": null, "raman_active": true, "kinetic_energy": "Fe 96%"}, {"frequency_cm-1": 180, "symmetry": "A2", "relative_intensity": null, "raman_active": false, "kinetic_energy": "Fe 96%"}, {"frequency_cm-1": 182, "symmetry": "E (⊥ c)", "relative_intensity": 0, "raman_active": true, "kinetic_energy": "Co 46%, Zn 37%"}, {"frequency_cm-1": 188, "symmetry": "B2 (∥ c)", "relative_intensity": 0, "raman_active": true, "kinetic_energy": "Co 68%, Fe 16%"}, {"frequency_cm-1": 217, "symmetry": "B1", "relative_intensity": null, "raman_active": true, "kinetic_energy": "Fe 99%"}, {"frequency_cm-1": 219, "symmetry": "A1", "relative_intensity": null, "raman_active": true, "kinetic_energy": "Fe 99%"}, {"frequency_cm-1": 234, "symmetry": "A1", "relative_intensity": null, "raman_active": true, "kinetic_energy": "Fe 74%, O 15%"}, {"frequency_cm-1": 236, "symmetry": "B2 (∥ c)", "relative_intensity": 0, "raman_active": true, "kinetic_energy": "Fe 71%"}, {"frequency_cm-1": 246, "symmetry": "E (⊥ c)", "relative_intensity": 0, "raman_active": true, "kinetic_energy": "Fe 81%"}, {"frequency_cm-1": 270, "symmetry": "E (⊥ c)", "relative_intensity": 0, "raman_active": true, "kinetic_energy": "Fe 47%, Zn 28%"}, {"frequency_cm-1": 319, "symmetry": "E (⊥ c)", "relative_intensity": 100, "raman_active": true, "kinetic_energy": "Fe 50%, O 36%"}, {"frequency_cm-1": 321, "symmetry": "B2 (∥ c)", "relative_intensity": 54, "raman_active": true, "kinetic_energy": "Fe 49%, O 39%"}, {"frequency_cm-1": 327, "symmetry": "A2", "relative_intensity": null, "raman_active": false, "kinetic_energy": "O 100%"}, {"frequency_cm-1": 331, "symmetry": "E (⊥ c)", "relative_intensity": 0, "raman_active": true, "kinetic_energy": "O 99%"}, {"frequency_cm-1": 336, "symmetry": "B1", "relative_intensity": null, "raman_active": true, "kinetic_energy": "O 98%"}, {"frequency_cm-1": 336, "symmetry": "A2", "relative_intensity": null, "raman_active": false, "kinetic_energy": "O 99%"}, {"frequency_cm-1": 338, "symmetry": "A1", "relative_intensity": null, "raman_active": true, "kinetic_energy": "Fe 85%"}, {"frequency_cm-1": 339, "symmetry": "B2 (∥ c)", "relative_intensity": 0, "raman_active": true, "kinetic_energy": "Fe 85%"}, {"frequency_cm-1": 341, "symmetry": "E (⊥ c)", "relative_intensity": 0, "raman_active": true, "kinetic_energy": "O 86%"}, {"frequency_cm-1": 355, "symmetry": "A1", "relative_intensity": null, "raman_active": true, "kinetic_energy": "O 100%"}, {"frequency_cm-1": 355, "symmetry": "B1", "relative_intensity": null, "raman_active": true, "kinetic_energy": "O 100%"}, {"frequency_cm-1": 356, "symmetry": "E (⊥ c)", "relative_intensity": 49, "raman_active": true, "kinetic_energy": "Fe 49%, O 45%"}, {"frequency_cm-1": 358, "symmetry": "B2 (∥ c)", "relative_intensity": 24, "raman_active": true, "kinetic_energy": "Fe 53%, O 40%"}, {"frequency_cm-1": 370, "symmetry": "A2", "relative_intensity": null, "raman_active": false, "kinetic_energy": "O 92%"}, {"frequency_cm-1": 371, "symmetry": "E (⊥ c)", "relative_intensity": 2, "raman_active": true, "kinetic_energy": "O 91%"}, {"frequency_cm-1": 376, "symmetry": "E (⊥ c)", "relative_intensity": 0, "raman_active": true, "kinetic_energy": "O 90%"}, {"frequency_cm-1": 377, "symmetry": "E (⊥ c)", "relative_intensity": 1, "raman_active": true, "kinetic_energy": "O 88%"}, {"frequency_cm-1": 421, "symmetry": "A1", "relative_intensity": null, "raman_active": true, "kinetic_energy": "Fe 81%, O 19%"}, {"frequency_cm-1": 422, "symmetry": "B2 (∥ c)", "relative_intensity": 0, "raman_active": true, "kinetic_energy": "O 98%"}, {"frequency_cm-1": 423, "symmetry": "A1", "relative_intensity": null, "raman_active": true, "kinetic_energy": "O 83%, Fe 17%"}, {"frequency_cm-1": 439, "symmetry": "B1", "relative_intensity": null, "raman_active": true, "kinetic_energy": "O 98%"}, {"frequency_cm-1": 439, "symmetry": "A2", "relative_intensity": null, "raman_active": false, "kinetic_energy": "O 98%"}, {"frequency_cm-1": 453, "symmetry": "B2 (∥ c)", "relative_intensity": 0, "raman_active": true, "kinetic_energy": "O 94%"}, {"frequency_cm-1": 454, "symmetry": "E (⊥ c)", "relative_intensity": 0, "raman_active": true, "kinetic_energy": "O 94%", "motion": "stretches Zn–O"}, {"frequency_cm-1": 481, "symmetry": "B1", "relative_intensity": null, "raman_active": true, "kinetic_energy": "O 99%"}, {"frequency_cm-1": 483, "symmetry": "A1", "relative_intensity": null, "raman_active": true, "kinetic_energy": "O 99%"}, {"frequency_cm-1": 508, "symmetry": "E (⊥ c)", "relative_intensity": 0, "raman_active": true, "kinetic_energy": "O 92%", "motion": "stretches Zn–O"}, {"frequency_cm-1": 515, "symmetry": "E (⊥ c)", "relative_intensity": 0, "raman_active": true, "kinetic_energy": "O 89%"}, {"frequency_cm-1": 516, "symmetry": "B2 (∥ c)", "relative_intensity": 4, "raman_active": true, "kinetic_energy": "O 81%, Fe 18%"}, {"frequency_cm-1": 520, "symmetry": "A1", "relative_intensity": null, "raman_active": true, "kinetic_energy": "O 80%, Fe 19%"}, {"frequency_cm-1": 526, "symmetry": "E (⊥ c)", "relative_intensity": 24, "raman_active": true, "kinetic_energy": "O 85%", "motion": "stretches Zn–O"}, {"frequency_cm-1": 528, "symmetry": "B2 (∥ c)", "relative_intensity": 9, "raman_active": true, "kinetic_energy": "O 84%"}, {"frequency_cm-1": 538, "symmetry": "E (⊥ c)", "relative_intensity": 1, "raman_active": true, "kinetic_energy": "O 96%"}, {"frequency_cm-1": 573, "symmetry": "E (⊥ c)", "relative_intensity": 0, "raman_active": true, "kinetic_energy": "O 99%"}, {"frequency_cm-1": 574, "symmetry": "B2 (∥ c)", "relative_intensity": 0, "raman_active": true, "kinetic_energy": "O 99%"}, {"frequency_cm-1": 599, "symmetry": "A1", "relative_intensity": null, "raman_active": true, "kinetic_energy": "O 93%"}, {"frequency_cm-1": 600, "symmetry": "B2 (∥ c)", "relative_intensity": 0, "raman_active": true, "kinetic_energy": "O 94%", "motion": "stretches Zn–O"}, {"frequency_cm-1": 620, "symmetry": "A1", "relative_intensity": null, "raman_active": true, "kinetic_energy": "O 96%", "motion": "stretches Zn–O"}, {"frequency_cm-1": 631, "symmetry": "B2 (∥ c)", "relative_intensity": 0, "raman_active": true, "kinetic_energy": "O 96%"}, {"frequency_cm-1": 639, "symmetry": "A1", "relative_intensity": null, "raman_active": true, "kinetic_energy": "O 96%", "motion": "stretches Zn–O"}, {"frequency_cm-1": 662, "symmetry": "A1", "relative_intensity": null, "raman_active": true, "kinetic_energy": "O 100%", "motion": "stretches Zn–O"}]}, "structure": {"cell": {"a": 5.973, "c": 8.458}, "sites": [["Zn", "1a", 0, 0, 0], ["Zn", "2g", 0, 0.5, 0.2492], ["Co", "1c", 0.5, 0.5, 0.5], ["Fe", "4j", 0.2502, 0, 0.375], ["Fe", "4k", 0.2499, 0.5, 0.8746], ["O", "4j", 0.2309, 0, 0.6152], ["O", "4j", 0.2695, 0, 0.1349], ["O", "4k", 0.2305, 0.5, 0.6349], ["O", "4k", 0.27, 0.5, 0.1142]], "relaxed_in": "r²SCAN+U (U = 2.3 eV on Co and 2.5 eV on Fe)", "starting_structure": "a calculated one from the Materials Project"}, "ground_state": {"method": "r²SCAN+U", "program": "dft", "energy_above_hull_meV_per_atom": 3, "magnetic_order": "antiferromagnetic"}, "notes_on_the_results": {"notes": ["The Born charges, as means over directions and each element's atoms, are 2.39 for Zn, 2.39 for Co, 3.45 for Fe and −2.33 for O. A line's dipole needn't follow from the mean Born charges, since their principal values run from 2.74 to 4.77 for Fe."]}, "run_times": {"this_property": ["r²SCAN+U finite-difference Γ-point phonons with their ground state (56 atoms, 36 k-points, spin-polarised): 32 min on 16 vCPUs (AMD EPYC).", "r²SCAN+U single point with Berry-phase polarisation, 32 runs (56 atoms, 147 k-points, spin-polarised): 59 s to 8.1 min each on 16 vCPUs (AMD EPYC), summing to 2.7 h.", "HSE06 single point (56 atoms, 16 k-points, spin-polarised): 34 min on 16 vCPUs (AMD EPYC).", "HSE06 DFPT permittivity and Born charges with their ground state (56 atoms, 16 k-points, further k-points of its own for the field's response, spin-polarised): 24 min on 32 vCPUs (AMD EPYC).", "Together these used 73 vCPU-hours."]}}